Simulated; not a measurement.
{"formula": "Sr2In2Sn", "space_group": "C2/m", "property": "electric field gradients and quadrupole couplings", "method": {"name": "r²SCAN", "program": "dft", "known_error": "In our tests on 74 crystals, 83 quadrupole couplings of various elements lay typically 10% from the measured ones, and within 25% four times in five, though small ones can be far off."}, "notes": ["The gradients are for atoms at rest. Vzz is the tensor's principal value of largest size. A coupling is the size of eQVzz/h, for the isotope's tabulated quadrupole moment Q (Stone, IAEA, INDC(NDS)-0833, 2021). A site's number counts its element's sites in the structure's order.", "Spin–orbit coupling is left out, which can move the gradients at and beside In and Sn. In our tests it moved some heavy elements' by next to nothing, and Bi's in Bi₂Se₃ by over half."], "caution": "Some of these results are doubtful; see the notes after them.", "values": {"sites": {"Sr1": {"Vzz_1e21_V_per_m2": -1.9, "asymmetry": 0.02, "isotope": "87Sr", "quadrupole_coupling_size_MHz": 14.0, "highest_NQR_line_MHz": 2.34}, "Sr2": {"Vzz_1e21_V_per_m2": 0.76, "asymmetry": 0.62, "isotope": "87Sr", "quadrupole_coupling_size_MHz": 5.57, "highest_NQR_line_MHz": 0.899}, "In1": {"Vzz_1e21_V_per_m2": -7.31, "asymmetry": 0.88, "Vzz_axis": "along c", "isotope": "115In", "quadrupole_coupling_size_MHz": 136, "highest_NQR_line_MHz": 21.2}, "In2": {"Vzz_1e21_V_per_m2": -8.12, "asymmetry": 0.05, "Vzz_axis": "at 71° to its shortest bond (to Sn)", "isotope": "115In", "quadrupole_coupling_size_MHz": 152, "highest_NQR_line_MHz": 25.3}, "Sn": {"Vzz_1e21_V_per_m2": -6.46, "asymmetry": 0.68}}}, "structure": {"cell": {"a": 12.7, "b": 4.708, "c": 12.495, "beta": 115.97}, "sites": [["Sr", "4i", 0.0987, 0, 0.3953], ["Sr", "4i", 0.2889, 0, 0.8371], ["In", "4i", 0.0737, 0, 0.9432], ["In", "4i", 0.3767, 0, 0.3935], ["Sn", "4i", 0.4389, 0, 0.1918]], "relaxed_in": "r²SCAN", "starting_structure": "a calculated one from the Alexandria database"}, "ground_state": {"method": "r²SCAN", "program": "dft", "energy_above_hull_meV_per_atom": 98, "magnetic_order": "none"}, "notes_on_the_results": {"notes": ["By Löwdin's projections, In1's p orbital along the axis of Vzz holds 0.76 electrons, and the two across it 0.70 each on average; In2's p orbital along the axis of Vzz holds 0.84 electrons, and the two across it 0.73 each on average. These counts move charge from anions to cations, so they compare only between sites with like neighbours, and to about 0.03 electron. In our tests an imbalance of under 0.2 electron followed the gradient poorly.", "At Sr1, Sr2 and Sn, a coarser mesh of k-points may change the gradient by up to a quarter, or by 0.04 × 10²¹ V/m² where it is small.", "Where the asymmetry is near 1, Vzz's sign and axis say little."]}, "run_times": {"this_property": ["r²SCAN single point with electric field gradients, 2 runs (10 atoms): 13 s (540 k-points) and 26 s (1,152 k-points) on 16 vCPUs (AMD EPYC).", "r²SCAN single point (10 atoms, 288 k-points): 11 s on 16 vCPUs (AMD EPYC).", "Together these used 13 vCPU-minutes."]}}